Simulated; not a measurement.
{"formula": "Ni5RuPt4", "space_group": "P4/mmm", "property": "magnetic ground state among collinear orders", "method": {"name": "r²SCAN", "program": "dft", "known_error": "On metals of V to Ni other than oxides and halides in our tests, it told rightly whether a magnet has a net moment or is an antiferromagnet in 82 of 96, made strong magnets' net moments 14% too large on average, and gave moments to 13 of 22 that have no magnetic order. Its competing phases and elements may have used any of our builds. Put on one zero, their energies agreed within 0.13 meV per atom in nine of ten, but about one magnetic run in fifty ended in another state."}, "notes": ["The moments are spins alone, and a site's is that within a sphere whose radius is about 0.4 of its atom's shortest bond.", "A label such as Ni1 counts that element's sites, in the structure's order.", "The values with spin–orbit coupling rest on a further run, with no atom moved and the spins started along c. All the others leave it out.", "Moments that are too large can reverse the polarisation's sign, as they do in iron.", "In our tests r²SCAN made most magnetic metals' net moments too large, a few by over half. A weak moment can be several times too large, and even a large one may not be real."], "caution": "Some of these results are doubtful; see the notes after them.", "values": {"magnetic_order": "ferromagnetic", "kind_of_order_is_decided_in_this_method": false, "net_moment_μB_per_formula_unit": 3.69, "magnetisation_T": 0.33, "site_moments_μB": {"Ni1": 0.92, "Ni2": 0.95, "Ru": -0.12, "Pt1": 0.39, "Pt2": 0.21}, "spin_polarisation_at_fermi_level_percent": -45, "with_spin_orbit": {"sizes_of_spin_moments_μB": {"Ni": {"from": 0.0, "to": 0.9}, "Ru": 0.18, "Pt": {"from": 0.2, "to": 0.37}}, "net_spin_moment_μB_per_formula_unit": 3.38}, "without_it_on_the_same_k_points": {"sizes_of_spin_moments_μB": {"Ni": {"from": 0.0, "to": 0.93}, "Ru": 0.19, "Pt": {"from": 0.2, "to": 0.37}}, "net_spin_moment_μB_per_formula_unit": 3.44}, "list_of_orders": [{"order": "parallel spins", "energy_meV_per_magnetic_atom": 0}, {"order": "the ground state's order", "energy_meV_per_magnetic_atom": 1.9}, {"order": "spins opposed in none of the Ni1–Ni1 pairs at 2.68 Å and half of the Ni1–Ni2 pairs at 3.61 Å (0.4 μB on only half of the Pt)", "energy_meV_per_magnetic_atom": 15.3}]}, "structure": {"cell": {"a": 2.684, "c": 17.858}, "sites": [["Ni", "1a", 0, 0, 0], ["Ni", "2g", 0, 0, 0.2022], ["Ni", "2g", 0, 0, 0.4055], ["Ru", "1d", 0.5, 0.5, 0.5], ["Pt", "2h", 0.5, 0.5, 0.1014], ["Pt", "2h", 0.5, 0.5, 0.3033]], "relaxed_in": "r²SCAN", "starting_structure": "a calculated one from the Alexandria database"}, "ground_state": {"method": "r²SCAN", "program": "dft", "energy_above_hull_meV_per_atom": 50}, "notes_on_the_results": {"notes": ["By their coarse meshes of k-points, the list's energies can be several meV off.", "The polarisation is averaged over about 0.1 eV, and is negative since it favours the minority spin.", "The magnetic order is undecided, since the lowest states are too close to rank with confidence. One of them has opposed spins and no net moment, and the values are for another.", "This is the lowest state found from 32 collinear starts. The list's distances and energies, per magnetic atom, are from rougher runs with fewer k-points, on the structure relaxed from parallel spins. With the full k-points, and relaxed only where that promised a gain, the best other state lies 1.9 meV per magnetic atom higher. The list leaves out further states, from +15.9 up. The atoms that count as magnetic here are 3/5 of the Ni."]}}